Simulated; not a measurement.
{"formula": "RbHS3", "space_group": "P2_1", "property": "electric field gradients and quadrupole couplings", "method": {"name": "r²SCAN+rVV10", "program": "dft", "known_error": "In our tests on 74 crystals, 83 quadrupole couplings of various elements lay typically 10% from the measured ones, and within 25% four times in five, though small ones can be far off."}, "notes": ["The gradients are for atoms at rest. Vzz is the tensor's principal value of largest size. A coupling is the size of eQVzz/h, for the isotope's tabulated quadrupole moment Q (Stone, IAEA, INDC(NDS)-0833, 2021). A site's number counts its element's sites in the structure's order.", "Our tests had no ²H.", "The remaining notes are on the crystal's structure and ground state.", "The gap in r²SCAN+rVV10 is typically 20 to 30% too narrow, by our tests."], "caution": "Some of these results are doubtful; see the notes after them.", "values": {"sites": {"Rb": {"Vzz_1e21_V_per_m2": 3.96, "asymmetry": 0.54, "Vzz_axis": "at 54° to the line to its nearest atom, an H", "isotope": "87Rb", "quadrupole_coupling_size_MHz": 12.8, "highest_NQR_line_MHz": 6.69}, "H": {"Vzz_1e21_V_per_m2": 1.07, "asymmetry": 0.19, "isotope": "2H", "quadrupole_coupling_size_MHz": 0.074, "highest_NQR_line_MHz": 0.059}, "S1": {"Vzz_1e21_V_per_m2": 26.5, "asymmetry": 0.04, "isotope": "33S", "quadrupole_coupling_size_MHz": 44.5, "highest_NQR_line_MHz": 22.3}, "S2": {"Vzz_1e21_V_per_m2": -29.0, "asymmetry": 0.54, "isotope": "33S", "quadrupole_coupling_size_MHz": 48.6, "highest_NQR_line_MHz": 25.5}, "S3": {"Vzz_1e21_V_per_m2": 21.5, "asymmetry": 0.9, "isotope": "33S", "quadrupole_coupling_size_MHz": 36.2, "highest_NQR_line_MHz": 20.4}}}, "structure": {"cell": {"a": 4.992, "b": 7.81, "c": 6.426, "beta": 105.43}, "sites": [["Rb", "2a", 0.0373, 0, 0.3047], ["H", "2a", 0.2565, 0.0847, 0.8789], ["S", "2a", 0.0726, 0.4136, 0.21], ["S", "2a", 0.3578, 0.6024, 0.3327], ["S", "2a", 0.4788, 0.204, 0.9071]], "relaxed_in": "r²SCAN+rVV10", "starting_structure": "a calculated one from the Alexandria database"}, "ground_state": {"method": "r²SCAN+rVV10", "program": "dft", "energy_above_hull_meV_per_atom": 36, "magnetic_order": "none"}, "notes_on_the_results": {"notes": ["Where the asymmetry is near 1, Vzz's sign and axis say little."]}, "run_times": {"this_property": ["r²SCAN+rVV10 single point with electric field gradients (10 atoms, 160 k-points): 11 s on 16 vCPUs (Intel Xeon)."]}}